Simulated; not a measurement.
{"formula": "PdPt3In", "space_group": "Pnma", "property": "optical response and colour of a metal", "method": {"name": "r²SCAN", "program": "dft", "known_error": "In our tests on 21 metals, its reflectance near 633 nm missed the measured one by 4 percentage points in the median, but by 19 to 28 in copper, TiN and AuAl₂, and in an earlier test by 38 in VN."}, "notes": ["The spectrum is that of independent particles, without local fields or spin–orbit coupling. The free electrons' damping isn't calculated, but taken as 0.1 eV. The transitions between bands are smeared by 0.1 eV, and their lifetimes, which would smooth peaks and dips, are left out.", "A reflectance is a flat surface's at normal incidence, and the colour is that of its mirror reflection in daylight. They and ε are means over polarisations. The film is free-standing and has that mean ε, and the sunlight is AM1.5G. The sphere is far smaller than the wavelength, and a value for a range is a mean over photon energy.", "The lowest plasmon is taken as the first energy at which ε₁ rises through zero with an ε₂ under 2, or under 5 if that zero is sharp. The strongest peak of energy loss can lie far higher. Over 8 eV ε₁ often grazes zero, so the plasmon can be many eV wide, and another zero could have counted. Its energy hasn't been tested against measurement."], "structure": {"cell": {"a": 5.658, "b": 4.007, "c": 14.06}, "sites": [["Pd", "4c", 0.1215, 0.25, 0.0492], ["Pt", "4c", 0.1189, 0.25, 0.2496], ["Pt", "4c", 0.131, 0.25, 0.85], ["Pt", "4c", 0.1275, 0.25, 0.4484], ["In", "4c", 0.1338, 0.25, 0.6469]], "relaxed_in": "r²SCAN", "starting_structure": "a calculated one from the Alexandria database"}, "values": {"unscreened_plasma_energy_of_free_electrons_eV": 3.35, "least_unscreened_plasma_energy_over_polarisations_eV": 2.85, "polarisation_of_plasmon_and_onset": "along a", "lowest_plasmon_eV": 22.46, "interband_onset_eV": null, "reflectance_percent": {"450 nm": 61, "550 nm": 62, "633 nm": 62, "650 nm": 63}, "permittivity_at_633_nm": {"ε1": -7.0, "ε2": 23}, "interband_ε2": {"0.5 eV": 126, "0.75 eV": 70, "1 eV": 58, "1.25 eV": 41, "1.5 eV": 31, "2 eV": 22, "3 eV": 12, "5 eV": 5.4}, "plasmonic_quality_−ε1/ε2_at_633_nm": 0.31, "colour_CIELAB": {"L*": 83, "a*": -1, "b*": 1, "C*": 2}, "sunlight_absorbed_by_an_opaque_piece_percent": 33, "daylight_through_a_10_nm_film_percent": 19, "width_of_hyperbolic_range_eV": 0.0, "absorption_of_a_small_sphere_in_water_um2_per_um3": {"400 to 700 nm": 15, "700 to 1350 nm": 3.8}, "mean_interband_ε2_from_800_to_2500_nm": 59}, "ground_state": {"method": "r²SCAN", "program": "dft", "energy_above_hull_meV_per_atom": 20, "magnetic_order": "none"}, "notes_on_the_results": {"notes": ["The free electrons' plasma energy is 3.35 eV (3.8 along a, 3.3 along b and 2.8 along c). The plasmon is given for light polarised along a, where the crystal conducts best. That polarisation's ε₁ first rises through zero at 4.91 eV, but with an ε₂ of 5.5 that is too damped to count as a plasmon. The lowest zero that is sharp, or has little loss, is the plasmon at 22.46 eV.", "For light polarised along a, the ε₂ of the transitions between bands is already over 1 at 0.3 eV, the lowest energy that is looked at, so no onset is given. A clear window, in which it stays under 1 just above the plasmon, is looked for only where the plasmon lies under 5 eV.", "At 633 nm, depending on the polarisation, it reflects 59% along a, 63% along b and 65% along c, a contrast of 5 points by the unrounded values.", "Between 0.5 and 5 eV, a small sphere of it in water absorbs with its most prominent peak at 4.49 eV, where its cross-section for each volume is 77 μm² per μm³ and ε is −1.7 + 5.4i for the polarisation that absorbs most. The sphere's plasmon needs ε₁ near −3.5 and a small ε₂.", "From 7.62 eV to 7.91 eV, ε₁ is negative for one polarisation and positive for another, and that is the widest of several such stretches. But to count as hyperbolic it has to be larger in size than ε₂ in both, and no such range is 0.05 eV wide. Within that stretch it comes nearest at 7.83 eV, where ε is −0.11 + 5.0i along a, 0.11 + 4.9i along b and 0.05 + 5.1i along c."]}, "run_times": {"this_property": ["r²SCAN single point with independent-particle optics (20 atoms, 216 k-points, 108-point k-mesh for the optics, 348 bands, k·p interpolation between the k-points): 1.9 min on 16 vCPUs (Intel Xeon)."]}}